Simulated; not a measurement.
{"formula": "CdSb", "space_group": "Pbca", "property": "the gap and the moments in a hybrid functional", "method": {"name": "a hybrid functional, starting from the crystal as relaxed in r²SCAN+rVV10", "program": "dft", "settings": {"hybrid": "B3LYP"}, "run_in": "B3LYP", "as_run": ["The DFT code calculated the crystal as relaxed in r²SCAN+rVV10, with no atom moved, in B3LYP, which has 20% exact exchange at every range, with parameters fitted to molecules."], "in_general": "Bands and any moments are made self-consistent in the hybrid from the ground state's magnetic order, with atoms held and without spin–orbit coupling. The less a crystal screens, the more exact exchange it needs. In our tests against 125 nonmagnetic solids' measured gaps, HSE06 was mostly nearer where PBE0 gave under 5 eV, which averaged 0.5 too wide. PBE0 was nearer above. Beyond 6.5 eV both fell short. The DFT code gives the levels and the moments, and our own scripts find the band edges among them."}, "notes": ["The DFT code calculated the crystal as relaxed in r²SCAN+rVV10, with no atom moved, in B3LYP, which has 20% exact exchange at every range, with parameters fitted to molecules."], "structure": {"cell": {"a": 6.495, "b": 8.283, "c": 8.573}, "sites": [["Cd", "8c", 0.0457, 0.1207, 0.1334], ["Sb", "8c", 0.1398, 0.574, 0.8966]], "relaxed_in": "r²SCAN+rVV10", "starting_structure": "a measured one from the Crystallography Open Database"}, "values": {"band_gap_by_B3LYP_in_eV": 0.83}, "notes_on_the_results": {"notes": ["Band gap (B3LYP): 0.83 eV, indirect, from a point near k = (0.43, 0, 0) to a point near k = (0.28, 0.23, 0.13). At their nearest, the two edges' k-points lie 0.25 Å⁻¹ apart. The least direct gap is 0.99 eV, at a point near k = (0.47, 0, 0). r²SCAN+rVV10's own gap is 0.33 eV, and its least direct gap is 0.59 eV. Here k is in the reciprocal axes of the conventional cell."]}, "run_times": {"this_calculation": ["B3LYP single point (16 atoms, 54 k-points): 88 s on 32 vCPUs (AMD EPYC).", "B3LYP single point with band energies (16 atoms, 54 k-points, bands at 8 k-points): 6.4 min on 32 vCPUs (Intel Xeon).", "Together these used 4.2 vCPU-hours."]}}